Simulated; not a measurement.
{"formula": "MnSi", "space_group": "P2_13", "property": "thermal expansion", "method": {"name": "the quasi-harmonic approximation to first order (Grüneisen's relation), by finite displacements in r²SCAN", "program": "The DFT code for the forces and stresses, with our own scripts for the phonons and their sums", "known_error": "In our test of r²SCAN on 24 metals, mostly elements, the mean coefficient near 300 K was typically 10% from the measured one, and nine in ten were within 27%."}, "notes": ["The phonons are frozen waves at 2 special wavevectors, in supercells of up to 16 atoms, with the crystal pulled and pushed by up to 0.8%.", "The modes and the stiffness are kept as at 0 K, so above 300 K a real crystal's coefficient usually rises further than these do.", "The full quasi-harmonic approximation, which lets the crystal soften as it swells and here, as a simplification, takes each frequency as a straight line in the strain, is no surer than the first order.", "In our test, a finer set of wavevectors typically moved the Grüneisen parameter of a group of modes by under 0.1, but by up to 0.4, and its mean frequency by up to 6%.", "The listed modes are at the volume of 0 K, and their Grüneisen parameters are for pressure from all sides. A single mode's is less sure than a group's, above all at a low frequency.", "Left out are defects, melting and other changes of phase, and any anharmonicity beyond the modes' shift with strain.", "The spins are held in their order of 0 K at every temperature, so the change of volume as that order is lost, as in Invar, is left out too, as is their heat capacity.", "In our test of r²SCAN on magnetic metals, the mean coefficient was 1% too high for Fe, 18% too high for Co, 19% too low for Ni (against values from memory), and 2.4 times the measured one for Cr, which is near its Néel point.", "A mean coefficient is over the directions, and at one temperature unless a range is named. The bulk moduli are Reuss's bound. Those at 0 and 300 K are the static lattice's at those temperatures' volumes, so they have only the softening that comes from swelling. The modes are grouped by frequency, and their Grüneisen parameters are weighted by heat capacity. Those, the thermal pressures and any compliances are at the volume of 0 K with zero-point motion, and the mean coefficient is the thermal pressure over three times the modulus there.", "The remaining notes are on the crystal's structure and ground state.", "r²SCAN can give a metal moments that are too large, or that the real one lacks, and can choose the wrong order."], "structure": {"cell": {"a": 4.557}, "sites": [["Mn", "4a", 0.1109, 0.1109, 0.1109], ["Si", "4a", 0.4047, 0.4047, 0.4047]], "relaxed_in": "r²SCAN", "starting_structure": "a measured one from the Crystallography Open Database"}, "values": {"mean_linear_expansion_at_300_K_1e-6_per_K": 9.4, "mean_linear_expansion_by_temperature_1e-6_per_K": {"100 K": 3.8, "200 K": 8.0, "300 K": 9.4, "400 K": 10.0, "500 K": 10.3, "700 K": 10.5, "1000 K": 10.6, "1300 K": 10.6}, "mean_linear_expansion_from_300_to_1000_K_1e-6_per_K": 10.4, "fully_quasi_harmonic_expansion_at_300_K_1e-6_per_K": 9.8, "electrons_part_of_expansion_1e-6_per_K": -0.1, "mean_gruneisen_parameter_at_300_K": 1.61, "mean_frequency_by_third_of_the_modes_cm-1": {"lowest": 173, "middle": 262, "highest": 372}, "gruneisen_parameter_by_third_of_the_modes": {"lowest": 1.4, "middle": 1.8, "highest": 1.8}, "part_of_mean_expansion_by_third_of_the_modes_1e-6_per_K": {"lowest": 3.0, "middle": 3.5, "highest": 3.0}, "thermal_pressure_at_300_K_MPa_per_K": 4.9, "zero_point_swelling_percent_of_volume": 0.65, "volume_at_300_K_Å3_per_atom": 11.96, "density_at_300_K_g_per_cm3": 5.76, "static_bulk_modulus_GPa": 178, "bulk_modulus_at_0_K_GPa": 173, "bulk_modulus_at_300_K_GPa": 169, "heat_capacity_at_constant_pressure_at_300_K_J_per_K_mol_atoms": 22.1, "specific_heat_at_300_K_J_per_g_K": 0.531, "electrons_part_of_heat_capacity_J_per_K_mol_atoms": 0.2, "calculated_wavevectors": [{"at": "X", "percent_of_zone": 50.0, "modes_as_cm-1_and_gruneisen_parameter": [[132, 1.2], [132, 1.2], [140, 1.2], [140, 1.2], [180, 0.99], [180, 0.99], [210, 1.86], [210, 1.86], [237, 1.58], [237, 1.58], [249, 1.81], [249, 1.81], [277, 1.68], [277, 1.68], [287, 1.89], [287, 1.89], [320, 1.87], [320, 1.87], [336, 2.0], [336, 2.0], [423, 1.48], [423, 1.48], [437, 1.6], [437, 1.6]]}, {"at": "M", "percent_of_zone": 50.0, "modes_as_cm-1_and_gruneisen_parameter": [[155, 1.0], [155, 1.0], [159, 1.7], [159, 1.7], [200, 1.69], [200, 1.69], [209, 1.78], [209, 1.78], [246, 2.02], [246, 2.02], [249, 1.8], [249, 1.8], [261, 1.71], [261, 1.71], [294, 1.81], [294, 1.81], [305, 1.88], [305, 1.88], [312, 2.05], [312, 2.05], [417, 1.61], [417, 1.61], [428, 1.52], [428, 1.52]]}]}, "measured": ["The measured bulk modulus is 167 GPa, by x-ray diffraction under pressure (Brazhkin et al., Journal of Experimental and Theoretical Physics Letters, 2016).", "Measured: bulk modulus 164 GPa.", "Measured: density 5.9 g/cm³ (given as specific gravity).", "Measured: density 5.98 g/cm³ (cubic).", "Measured: density 5.85 g/cm³ (cubic, theoretical density).", "Measured: heat capacity 45.93 J/(mol K) (298.15 K).", "Measured: heat capacity 45.9 J/(mol K) (B20, 298.15 K).", "Measured: volume 11.84 Å³/atom (diffraction).", "Measured: volume 11.82 Å³/atom (diffraction)."], "ground_state": {"method": "r²SCAN", "program": "dft", "energy_above_hull_meV_per_atom": 0, "magnetic_order": "ferromagnetic"}, "notes_on_the_results": {"notes": ["The wavevectors were chosen by the learned potential PET-OMat, which gives 11.3 × 10⁻⁶/K for the mean coefficient, on a structure that the potential relaxed and DFT didn't. In our tests such a set typically missed a denser one's mean coefficient by 1%, and one time in ten by 4%.", "No mode at these wavevectors has a negative Grüneisen parameter.", "In DFT the crystal has no imaginary mode at the wavevectors that were calculated for these numbers, near the volume that zero-point motion gives it. The electrons are smeared by 0.25 eV, which can hide an instability that comes from states near the Fermi level. The crystal is stable throughout the zone in the learned potential PET-OMat, on a structure that the potential relaxed and DFT didn't.", "A separate calculation of its harmonic spectrum, by frozen waves, found no imaginary mode at its own wavevectors."]}, "run_times": {"this_property": ["The learned potential PET-OMat, relaxation, and quasi-harmonic phonons in supercells (8-atom unit cell): 83 s on 4 vCPUs (AMD EPYC).", "r²SCAN single point, 10 runs (8 atoms, 1,024 k-points, spin-polarised): 23 to 46 s each on 4 vCPUs (AMD EPYC), summing to 5.9 min.", "r²SCAN single point, 24 runs (16 atoms, 144 k-points, spin-polarised): 22 to 38 s each on 16 vCPUs, summing to 11 min.", "Together these used 3.5 vCPU-hours."]}}